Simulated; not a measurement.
{"material": "amorphous Ge₁₃Sn₁₃Si₁₁Te₆₃", "nominal_atomic_percent": {"Ge": 13.0, "Si": 11.0, "Sn": 13.0, "Te": 63.0}, "how_its_cells_were_made": "A learned potential (a NEP) cooled 6 melts of about 100 atoms (starting temperature 1200 K) at 0.7 K/ps, under 0.3 GPa, and another, PET-MAD, annealed them. VASP, in r²SCAN+rVV10 without spin, then relaxed each glass's atoms and volume at 0 K. The melts were cooled under a load, which was chosen to bring six trial glasses near their measured densities. So fast a quench leaves more disorder than a real glass has, and the composition may really crystallise or unmix.", "cell": "Number 6 of 6. One cell's values scatter about the glass's.", "atoms_in_the_cell": {"Ge": 13, "Si": 11, "Sn": 13, "Te": 63}, "structure": {"method": "A learned potential's quench, last relaxed in r²SCAN+rVV10 by our DFT code.", "cubic_cell_side_angstrom": 15.159, "positions_angstrom": {"Ge": [[14.41, 8.68, 6.82], [8.09, 6.23, 14.18], [6.14, 9.88, 8.05], [14.11, 11.66, 1.51], [1.91, 14.62, 2.25], [5.59, 3.29, 9.0], [7.61, 12.54, 4.78], [10.44, 3.84, 10.66], [9.5, 11.84, 12.33], [2.56, 7.01, 7.07], [3.78, 3.07, 5.76], [12.19, 5.47, 4.64], [3.6, 0.61, 8.96]], "Si": [[5.64, 0.41, 3.2], [2.21, 2.13, 14.36], [14.22, 10.45, 13.01], [9.19, 6.07, 2.46], [4.6, 9.19, 14.71], [0.43, 15.13, 7.27], [11.14, 3.7, 12.96], [14.22, 3.13, 13.84], [8.78, 5.55, 10.47], [12.6, 12.07, 13.45], [12.14, 15.16, 5.53]], "Sn": [[0.44, 14.45, 11.94], [6.36, 8.19, 2.64], [8.86, 2.14, 3.75], [10.5, 13.19, 1.29], [2.5, 5.46, 1.17], [2.78, 5.21, 12.21], [10.82, 5.56, 7.05], [6.09, 13.02, 0.69], [5.96, 6.63, 6.24], [7.41, 1.83, 12.3], [12.29, 10.69, 9.33], [1.22, 9.38, 10.06], [5.4, 11.79, 11.27]], "Te": [[4.23, 3.64, 14.28], [0.36, 8.65, 4.28], [2.91, 3.18, 8.88], [3.84, 8.16, 12.51], [12.03, 7.94, 3.67], [1.33, 11.94, 2.42], [12.99, 5.31, 13.68], [14.95, 11.06, 7.97], [1.06, 6.56, 14.09], [9.86, 11.76, 5.89], [8.04, 11.62, 2.31], [14.98, 6.43, 2.58], [2.73, 14.87, 14.73], [6.55, 4.59, 11.19], [4.26, 13.46, 3.05], [6.86, 5.25, 2.22], [14.16, 9.4, 0.15], [6.34, 9.02, 11.48], [4.23, 2.46, 3.1], [7.11, 0.51, 1.14], [14.47, 13.99, 9.24], [3.26, 5.68, 4.91], [0.94, 2.62, 12.17], [9.08, 10.1, 10.37], [8.52, 6.76, 8.27], [4.46, 6.67, 8.76], [12.39, 2.22, 6.7], [6.2, 0.72, 9.16], [12.4, 4.79, 9.28], [12.41, 1.5, 13.18], [10.68, 10.64, 14.35], [14.45, 14.2, 5.17], [12.11, 11.59, 3.16], [7.04, 15.12, 5.31], [10.64, 14.0, 7.23], [0.24, 6.59, 8.17], [13.6, 13.7, 15.1], [5.8, 10.85, 5.46], [10.14, 7.2, 0.48], [6.47, 3.74, 6.56], [2.84, 14.58, 6.75], [9.06, 3.41, 14.33], [0.21, 2.4, 7.76], [3.55, 8.31, 1.68], [1.21, 11.5, 12.23], [7.52, 12.08, 9.06], [9.61, 2.81, 6.56], [11.86, 8.59, 7.26], [7.08, 8.99, 15.04], [2.75, 9.51, 6.23], [11.11, 0.35, 3.25], [11.53, 13.33, 11.55], [3.63, 10.84, 8.64], [9.39, 7.71, 4.42], [9.74, 7.16, 12.12], [0.37, 2.77, 0.86], [14.62, 4.5, 4.53], [10.89, 4.17, 2.75], [4.0, 11.63, 14.38], [7.46, 13.33, 12.92], [3.23, 14.78, 11.31], [9.5, 1.46, 10.32], [13.36, 8.78, 11.36]]}}, "density": {"method": "The volume that VASP's r²SCAN+rVV10 gave after the learned potential's quench.", "known_error": "It was about 4% under the measured density in 32 chalcogenide glasses and films.", "g_per_cm3": 5.16}, "thermal_conductivity": {"method": "Calculated by the harmonic theory of Allen and Feldman, in r²SCAN+rVV10 without spin, by our plane-wave PAW DFT code. That relaxed the cell's atoms again at its volume, to 0.003 eV/Å, and found its force constants by perturbation theory, at 300 eV and Γ. They were interpolated to 4×4×4 wavevectors. The long-ranged forces of the Born charges are left out in this cell, where the filled and empty levels at that k-point, which may be a defect's, lie within 0.5 eV, and the levels there are smeared by 0.05 eV. A mode's diffusivity sums its couplings to the others by the heat flux, and we gave that sum's delta function a Gaussian's standard deviation of 0.3 meV, which is four spacings of the lower half of the modes. The modes have Bose–Einstein statistics, and the structure is frozen at every temperature. Anharmonicity, the long free paths of sound waves, any electrons' heat and a film's interfaces are left out.", "known_error": "It usually reads low, and it failed its check on changes. For about 35 chalcogenide glasses and films at room temperature, it gave a median of about 0.75 of the measured value, and 0.6 to 1.15 for eight in ten. Most bulk selenides read about 0.7, as did Ge₂Sb₂Te₅, the best-measured film, while one laboratory's films and two Te-rich glasses mostly read high. It followed the changes among bulk Ge–Ga–Se glasses, but among like tellurides it did worse than assuming none. Other temperatures are unchecked, and many such glasses soften or crystallise below 600 K.", "at_300_k_w_per_m_k": 0.127, "along_x_y_and_z_at_300_k_w_per_m_k": [0.145, 0.116, 0.118], "by_temperature_w_per_m_k": {"100 K": 0.12, "150 K": 0.124, "200 K": 0.125, "250 K": 0.126, "300 K": 0.127, "400 K": 0.127, "500 K": 0.127, "600 K": 0.127}}, "run_times": ["r²SCAN+rVV10 relaxation, perturbation theory and Allen–Feldman sums in our DFT code (100 atoms): 2,837 s on 16 vCPUs (AMD EPYC)."]}